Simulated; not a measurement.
{"formula": "ZrPd5Al", "space_group": "P4/mmm", "property": "relaxed structure and formation energy", "method": {"name": "r²SCAN", "program": "dft", "known_error": "On alloys and other crystals with few anions or none in our tests, it missed measured formation enthalpies by 0.05 eV per atom and volumes by 1.5% on average. Its competing phases and elements may have used any of our builds. Put on one zero, their energies agreed within 0.13 meV per atom in nine of ten, but about one magnetic run in fifty ended in another state."}, "notes": ["A learned potential took the relaxation's first steps, and DFT finished it. No distortion of lower symmetry was looked for, except any that an order of spins or orbitals brings, so the crystal may be unstable against one.", "The hull is built from a list of measured and predicted phases of these elements, in the same method. Most of those were relaxed by a learned potential and then loosely by DFT, which in a few left the potential's cell as it was.", "In our tests the cohesive energies of 22 transition metals missed by 0.4 eV per atom on average, and a compound carries its elements' errors in proportion.", "The states at the Fermi level are averaged over about 0.1 eV.", "A label such as Pd1 counts that element's sites, in the structure's order.", "The formation energy is relative to ω-Zr (lower in r²SCAN than its usual form), fcc Pd (ferromagnetic in r²SCAN, unlike the real metal; the moments lower that metal by about 10 meV per Pd atom) and fcc Al.", "Our list of phases has no other structure of this formula, so none was compared."], "values": {"formation_energy_eV_per_atom": -0.801, "energy_above_hull_meV_per_atom": 38, "cohesive_energy_eV_per_atom": 5.06, "band_gap_eV": 0.0, "states_at_fermi_level_per_eV_per_atom": 0.16, "unenhanced_sommerfeld_coefficient_mJ_per_K2_per_mol_of_atoms": 0.39, "density_g_per_cm3": 9.63, "volume_Å3_per_atom": 16.01, "magnetic_order": "none", "dimensions_of_bonding": 3, "is_polar": false, "nearest_neighbours_Å": {"Pd–Al": 2.5, "Pd–Pd": 2.82, "Zr–Pd": 2.82}, "neighbours": {"Zr": "12 Pd (8 at 2.82 and 4 at 2.84 Å) [cuboctahedron]", "Pd1": "8 Pd at 2.82 Å and 4 Zr at 2.84 Å [cuboctahedron]", "Pd2": "2 Al at 2.50 Å (107° apart), 2 Zr at 2.82 Å and 7 Pd (2 at 2.82, 4 at 2.84 and 1 at 2.97 Å)", "Al": "8 Pd at 2.50 Å [cube]"}, "lowest_mixture_of_other_formulas": [{"formula": "ZrPd3", "space_group": "P6_3/mmc", "share_of_atoms": 0.571, "formation_energy_eV_per_atom": -0.847, "structure_is_from": "the Materials Project"}, {"formula": "Pd2Al", "space_group": "Pnma", "share_of_atoms": 0.429, "formation_energy_eV_per_atom": -0.828, "structure_is_from": "the Materials Project"}], "energy_above_that_mixture_meV_per_atom": 38}, "structure": {"cell": {"a": 4.021, "c": 6.934}, "sites": [["Zr", "1a", 0, 0, 0], ["Pd", "1c", 0.5, 0.5, 0], ["Pd", "4i", 0, 0.5, 0.2855], ["Al", "1d", 0.5, 0.5, 0.5]], "relaxed_in": "r²SCAN", "before_relaxation": {"source": "a calculated one from the Alexandria database", "space_group": "P4/mmm", "cell": {"a": 4.053, "c": 7.018}, "sites": [["Zr", "1a", 0, 0, 0], ["Pd", "1c", 0.5, 0.5, 0], ["Pd", "4i", 0, 0.5, 0.2854], ["Al", "1d", 0.5, 0.5, 0.5]]}}, "notes_on_the_results": {"notes": ["No lower state came from starting with parallel spins."]}, "run_times": {"relaxation_and_ground_state": ["The learned potential PET-MAD, first guess at the structure, which DFT may not use (7 atoms): 16 s on 4 vCPUs (AMD EPYC).", "r²SCAN single point, 5 runs (7 atoms): from 6 s (294 k-points, light settings) to 13 s (720 k-points) on 4 vCPUs (AMD EPYC), summing to 46 s.", "r²SCAN relaxation (7 atoms, 384 k-points, 6 steps): 14 s on 4 vCPUs (AMD EPYC).", "r²SCAN relaxation (7 atoms, 720 k-points, 4 steps): 11 s on 16 vCPUs (AMD EPYC).", "r²SCAN single point with band energies (7 atoms, 384 k-points, bands at 193 k-points): 14 s on 4 vCPUs (AMD EPYC).", "Together these used 8.9 vCPU-minutes."]}}